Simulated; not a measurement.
{"formula": "MoGa", "space_group": "P4/nmm", "property": "relaxed structure and formation energy", "method": {"name": "r²SCAN", "program": "dft", "known_error": "On alloys and other crystals with few anions or none in our tests, it missed measured formation enthalpies by 0.05 eV per atom and volumes by 1.5% on average. Its competing phases and elements may have used any of our builds. Put on one zero, their energies agreed within 0.13 meV per atom in nine of ten, but about one magnetic run in fifty ended in another state."}, "notes": ["A learned potential took the relaxation's first steps, and DFT finished it. No distortion of lower symmetry was looked for, except any that an order of spins or orbitals brings, so the crystal may be unstable against one.", "The hull is built from a list of measured and predicted phases of these elements, in the same method. Most of those were relaxed by a learned potential and then loosely by DFT, which in a few left the potential's cell as it was.", "In our tests the cohesive energies of 22 transition metals missed by 0.4 eV per atom on average, and a compound carries its elements' errors in proportion.", "The states at the Fermi level are averaged over about 0.1 eV.", "The formation energy is relative to bcc Mo and α-Ga.", "Our list of phases has no other structure of this formula, so none was compared."], "values": {"formation_energy_eV_per_atom": -0.081, "energy_above_hull_meV_per_atom": 104, "cohesive_energy_eV_per_atom": 4.32, "band_gap_eV": 0.0, "states_at_fermi_level_per_eV_per_atom": 0.5, "unenhanced_sommerfeld_coefficient_mJ_per_K2_per_mol_of_atoms": 1.17, "density_g_per_cm3": 9.03, "volume_Å3_per_atom": 15.24, "magnetic_order": "none", "dimensions_of_bonding": 3, "is_polar": false, "nearest_neighbours_Å": {"Mo–Mo": 2.67, "Ga–Ga": 2.69}, "neighbours": {"Mo": "8 Mo (4 at 2.67 and 4 at 3.28 Å) and 6 Ga (4 at 2.75, 1 at 2.81 and 1 at 2.86 Å)", "Ga": "4 Ga at 2.69 Å and 6 Mo (4 at 2.75, 1 at 2.81 and 1 at 2.86 Å)"}, "lowest_mixture_of_other_formulas": [{"formula": "MoGa2", "space_group": "Cmcm", "share_of_atoms": 0.6, "formation_energy_eV_per_atom": -0.184, "structure_is_from": "Alexandria"}, {"formula": "Mo3Ga", "space_group": "Pm-3n", "share_of_atoms": 0.4, "formation_energy_eV_per_atom": -0.187, "structure_is_from": "the Materials Project"}], "energy_above_that_mixture_meV_per_atom": 104}, "structure": {"origin_choice": 2, "cell": {"a": 3.278, "c": 5.673}, "sites": [["Mo", "2c", 0.25, 0.25, 0.117], ["Ga", "2c", 0.25, 0.25, 0.6209]], "relaxed_in": "r²SCAN", "before_relaxation": {"source": "a calculated one from the Alexandria database", "space_group": "P4/nmm", "origin_choice": 2, "cell": {"a": 3.299, "c": 5.724}, "sites": [["Mo", "2c", 0.25, 0.25, 0.1172], ["Ga", "2c", 0.25, 0.25, 0.6219]]}}, "notes_on_the_results": {"notes": ["No lower state came from starting with parallel spins."]}, "run_times": {"relaxation_and_ground_state": ["The learned potential PET-MAD, first guess at the structure, which DFT may not use (4 atoms): 10 s on 4 vCPUs (AMD EPYC).", "r²SCAN single point, 4 runs (4 atoms): from 6 s (486 k-points, light settings) to 8 s (486 k-points, spin-polarised, light settings) on 4 vCPUs (AMD EPYC), summing to 28 s.", "r²SCAN relaxation (4 atoms, 640 k-points, 6 steps): 12 s on 4 vCPUs (AMD EPYC).", "r²SCAN relaxation (4 atoms, 3,200 k-points, 6 steps): 11 s on 16 vCPUs (AMD EPYC).", "r²SCAN single point with band energies (4 atoms, 720 k-points, bands at 292 k-points): 8 s on 4 vCPUs (AMD EPYC).", "Together these used 6.8 vCPU-minutes."]}}